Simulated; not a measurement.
{"formula": "Rh6PdPt2", "space_group": "P4_2/mnm", "property": "electric field gradients and quadrupole couplings", "method": {"name": "r²SCAN", "program": "our DFT code", "known_error": "In our tests on 74 crystals, none a known magnet or with a U, 83 quadrupole couplings lay typically 10% from the measured ones, but small ones can be far off, and in four salts with nearly degenerate d orbitals Fe's Mössbauer splittings were mostly 1.6 to 3 times too large."}, "notes": ["The gradients are for atoms at rest. Vzz is the tensor's principal value of largest size. A coupling is the size of eQVzz/h, for the isotope's tabulated quadrupole moment Q (Stone, IAEA, INDC(NDS)-0833, 2021). A site's number counts its element's sites in the structure's order. The gradients are calculated with harder PAW data than usual, which can change the gradients at elements other than Pt by about a tenth.", "Spin–orbit coupling is left out, which can move the gradients at and beside Pt. In our tests it moved some heavy elements' by next to nothing, and Bi's in Bi₂Se₃ by over half.", "The gradient at Pd and Pt is what is left of large parts that cancel. In our repeats of gradients over 0.3 × 10²¹ V/m² that passed our other checks, our DFT code's and VASP's sizes differed by over a quarter at 3 of 36 sites of Pd and 12 of 55 of Pt."], "caution": "Some of these results are doubtful; see the notes after them.", "structure": {"cell": {"a": 8.154, "c": 3.845}, "sites": [["Rh", "4f", 0.3306, 0.3306, 0], ["Rh", "8i", 0.0014, 0.3381, 0], ["Pd", "2a", 0, 0, 0], ["Pt", "4g", 0.3315, 0.6685, 0]], "relaxed_in": "r²SCAN", "starting_structure": "a calculated one from the Alexandria database"}, "values": {"sites": {"Rh1": {"Vzz_1e21_V_per_m2": null}, "Rh2": {"Vzz_1e21_V_per_m2": null}, "Pd": {"Vzz_1e21_V_per_m2": 1.28, "asymmetry": 0.25, "isotope": "105Pd", "quadrupole_coupling_size_MHz": 20.5, "highest_NQR_line_MHz": 6.08}}}, "ground_state": {"method": "r²SCAN", "program": "our DFT code", "energy_above_hull_meV_per_atom": 29, "magnetic_order": "ferromagnetic", "kind_of_order_is_decided_in_this_method": false}, "notes_on_the_results": {"notes": ["The run for the nuclei lost most of the crystal's weak moments, so its values aren't those of the magnetic state.", "In 10²¹ V/m², Vzz comes out as −0.44 (asymmetry 0.31) at Rh1 and +0.22 (asymmetry 0.47) at Rh2. That isn't given as a value, since it changes much with the k-points.", "At Pt, a coarser mesh of k-points changes the gradient by 20%.", "By Löwdin's projections, Pt's d orbitals hold 8.85 electrons, and dxy + dx²−y² − (dxz + dyz)/2 − dz² is +0.01, with z along the axis of Vzz. These counts move charge from anions to cations, so they compare only between sites with like neighbours, and to about 0.03 electron. A positive imbalance makes Vzz more positive, but uneven p orbitals, which aren't counted, often outweigh it.", "At Pd, a coarser mesh of k-points may change the gradient by up to a quarter, or by 0.04 × 10²¹ V/m² where it is small.", "The remaining notes are on the crystal's structure and ground state.", "The magnetic order is undecided, since the lowest states are too close to rank with confidence. DFT often gives a metal weak moments that the real one lacks, so this one's may not be real."]}, "run_times": {"this_property": ["Our DFT code, r²SCAN single point with electric field gradients, 2 runs (18 atoms, spin-polarised, 800 eV cutoff): 3.1 min (350 k-points) and 9.3 min (704 k-points) on 16 vCPUs (Intel Xeon).", "Our DFT code, r²SCAN single point (18 atoms, 350 k-points, spin-polarised): 2.5 min on 16 vCPUs (Intel Xeon).", "Together these used 4.0 vCPU-hours."]}}